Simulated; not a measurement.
{"formula": "Ce2YN3", "space_group": "Immm", "property": "band gap", "method": {"name": "HSE06, without phonons or spin–orbit coupling", "program": "dft", "known_error": "In our tests HSE06 left no gap in two magnets that are measured to have one of about 1 eV or more."}, "notes": ["The calculation keeps the crystal's symmetry, so it could miss a gap that needs orbitals or charges to order, or atoms to pair.", "The remaining notes are on the crystal's structure and ground state.", "r²SCAN leaves the 4f electron of trivalent Ce at the Fermi level, which can make an insulator a metal. A partly filled 4f shell has several states in r²SCAN, and a calculation can end in one that is up to 0.1 eV per atom above the lowest.", "r²SCAN can give a metal moments that are too large, or that the real one lacks, and can choose the wrong order."], "caution": "Some of these results are doubtful; see the notes after them.", "structure": {"cell": {"a": 3.548, "b": 5.015, "c": 10.665}, "sites": [["Ce", "4i", 0, 0, 0.3337], ["Y", "2a", 0, 0, 0], ["N", "2d", 0.5, 0, 0.5], ["N", "4j", 0.5, 0, 0.1634]], "relaxed_in": "r²SCAN", "starting_structure": "a calculated one from the Alexandria database"}, "values": {"band_gap_eV": 0.0, "sizes_of_the_largest_moments_within_atomic_spheres_μB": {"Ce": 0.85}}, "ground_state": {"method": "r²SCAN", "program": "dft", "energy_above_hull_meV_per_atom": 19, "band_gap_eV": 0.0, "magnetic_order": "ferromagnetic", "kind_of_order_is_decided_in_this_method": false}, "notes_on_the_results": {"notes": ["Neither spin has a gap at the Fermi level in HSE06.", "HSE06's run for the gap ends with other moments than the ground state's: the net moment per formula unit goes from 1.34 to 1.96 μB.", "The remaining notes are on the crystal's structure and ground state.", "The magnetic order is undecided, since the lowest states are too close to rank with confidence."]}, "run_times": {"this_property": ["HSE06 single point with band energies, 2 runs (6 atoms, 144 k-points, bands at 9 k-points, spin-polarised): 3.5 to 4.0 min each on 16 vCPUs (Intel Xeon).", "PBEsol+U single point, 2 runs (6 atoms, 32 k-points, spin-polarised): 7 to 14 s each on 4 vCPUs (Intel Xeon).", "PBEsol+U search for the lowest filling of the orbitals (6 atoms, 32 k-points, spin-polarised, light settings): 6 s on 4 vCPUs (AMD EPYC).", "Together these used 2.0 vCPU-hours."]}}